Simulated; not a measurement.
{"formula": "FeTe2O5Br", "space_group": "P2_1/c", "property": "relaxed structure and ground state", "method": {"name": "r²SCAN+U+rVV10 (U = 2.5 eV on Fe)", "program": "dft", "in_general": "The crystal is relaxed with density functional theory in a plane-wave PAW code, using r²SCAN+U+rVV10, with spin. That is r²SCAN, a meta-GGA functional, with the nonlocal rVV10 term for dispersion forces and Dudarev's U of 1.4 eV on Ti, 1 eV on V, 1 eV on Cr, 1.7 eV on Mn, 2.5 eV on Fe, 2.3 eV on Co, 2.4 eV on Ni, 2.7 eV on Mo and 3 eV on W. DFT starts from a learned potential's guess (PET-MAD or PET-OMat) where that lies near the starting structure, and from the starting structure too where the guess goes far. A few collinear magnetic orders are tried wherever a moment survives, and the relaxation keeps the starting symmetry unless such an order, or an order of the orbitals, lowers it. All this is at 0 K, for perfectly ordered crystals, without zero-point energy or spin–orbit coupling. Each U acts on the metal's d orbitals, made orthogonal to its neighbours' orbitals. Shinagawa et al. fitted the values to oxides' enthalpies and cathodes' voltages (2026, arXiv:2611.35542), and we refitted V's and Fe's to measured enthalpies, since theirs act on other orbitals and are too strong on these. With a U the d electrons can settle in several states. So where a magnetic ion's electrons have a choice of orbitals, or a magnet has little or no gap, the DFT code searches for the lowest state within the cell. Where its orbitals have less symmetry than the crystal, the atoms are free to follow. Bonding puts some charge into orbitals that are formally empty, most often under 0.4 of an electron for each orbital and spin, but up to about 0.75 in those that point at the anions around trivalent or tetravalent Mn or Ni. So a d shell's printed occupations add up to more than its ion's count, by about 0.3 for a divalent ion in an oxide, 1 for a trivalent one, 2 for a tetravalent one, and 2 to 4.5 where it is formally empty.", "caveats": ["The reference energies of O₂, F₂, Cl₂ and each metal with a U, and most values of U, were fitted to measured formation enthalpies, which may have included this crystal's.", "Iron's U was chosen here to suit measured enthalpies, one measured voltage and the measured band gap of Fe₂O₃."]}, "structure": {"cell": {"a": 13.394, "b": 6.596, "c": 14.221, "beta": 108.27}, "sites": [["Fe", "4e", 0.0631, 0.206, 0.1444], ["Fe", "4e", 0.1172, 0.002, 0.4751], ["Te", "4e", 0.109, 0.6909, 0.215], ["Te", "4e", 0.1972, 0.5176, 0.5207], ["Te", "4e", 0.2824, 0.2112, 0.3603], ["Te", "4e", 0.3618, 0.0341, 0.6411], ["Br", "4e", 0.3843, 0.6431, 0.7782], ["Br", "4e", 0.4328, 0.7192, 0.0414], ["O", "4e", 0.0139, 0.2483, 0.2559], ["O", "4e", 0.0375, 0.5126, 0.104], ["O", "4e", 0.0892, 0.7021, 0.4473], ["O", "4e", 0.0985, 0.5773, 0.6355], ["O", "4e", 0.1106, 0.2134, 0.0182], ["O", "4e", 0.188, 0.0155, 0.3775], ["O", "4e", 0.2126, 0.2292, 0.7249], ["O", "4e", 0.2107, 0.0522, 0.8922], ["O", "4e", 0.228, 0.5896, 0.0928], ["O", "4e", 0.3335, 0.2372, 0.546]], "relaxed_in": "r²SCAN+U+rVV10 (U = 2.5 eV on Fe)", "starting_structure": "a measured one from the Crystallography Open Database", "before_relaxation": {"space_group": "P2_1/c", "cell": {"a": 13.396, "b": 6.597, "c": 14.29, "beta": 108.12}, "sites": [["Fe", "4e", 0.0621, 0.2052, 0.1437], ["Fe", "4e", 0.1178, 0.0015, 0.4757], ["Te", "4e", 0.1083, 0.6904, 0.2137], ["Te", "4e", 0.197, 0.5167, 0.5191], ["Te", "4e", 0.2802, 0.2119, 0.3582], ["Te", "4e", 0.3624, 0.0342, 0.6384], ["Br", "4e", 0.3824, 0.6451, 0.7782], ["Br", "4e", 0.4348, 0.7174, 0.0434], ["O", "4e", 0.0119, 0.2437, 0.2538], ["O", "4e", 0.037, 0.5127, 0.1031], ["O", "4e", 0.089, 0.7015, 0.4479], ["O", "4e", 0.0973, 0.5774, 0.6362], ["O", "4e", 0.111, 0.2134, 0.0186], ["O", "4e", 0.1872, 0.0172, 0.3778], ["O", "4e", 0.2097, 0.2294, 0.7245], ["O", "4e", 0.2108, 0.0527, 0.8921], ["O", "4e", 0.2281, 0.5882, 0.0908], ["O", "4e", 0.3348, 0.2381, 0.545]]}}, "values": {"volume_Å3_per_atom": 16.57, "density_g_per_cm3": 5.24, "formation_energy_eV_per_atom": -1.216, "band_gap_eV": 2.14, "least_direct_gap_eV": 2.14, "magnetic_order": "antiferromagnetic", "net_spin_moment_μB_per_formula_unit": 0.0, "largest_atomic_spin_moment_μB": 3.94}, "measured": ["Measured at 291 K: a = 13.396 Å, b = 6.597 Å, c = 14.290 Å and β = 108.12° (Becker et al., Journal of the American Chemical Society, 2006; COD 4101394). The relaxed volume is 0.6% smaller. In the measured cell, the relaxed fractional coordinates put every atom within 0.05 Å of its measured place."], "notes_on_the_results": {"notes": ["Relaxed FeTe₂O₅Br: space group P2_1/c, 72 atoms in the primitive cell, 16.57 Å³ per atom, 5.24 g/cm³", "Neighbours: Fe1 has 6 O at 1.92 to 2.10 Å [FeO₆ octahedron, angles 78 to 110°]. Fe2 has 6 O (5 at 1.91 to 2.03 and 1 at 2.40 Å) [FeO₆ octahedron, uneven bonds, angles 74 to 105°]. Te1 has 3 O (1 at 1.86, 1 at 1.88 and 1 at 1.96 Å) [TeO₃ trigonal pyramid]. Te2 has 4 O (3 at 1.91 to 1.95 and 1 at 2.43 Å) [TeO₃ trigonal pyramid]. Te3 has 3 O (1 at 1.88, 1 at 1.90 and 1 at 1.96 Å) and 1 Br at 3.11 Å [TeO₃ trigonal pyramid]. Te4 has 2 O at 1.86 and 1.89 Å (95° apart) and 3 Br (1 at 2.56, 1 at 3.19 and 1 at 3.31 Å) [TeO₂Br trigonal pyramid]. Br1 has 3 Te (1 at 3.11, 1 at 3.19 and 1 at 3.31 Å). Br2 has 1 Te at 2.56 Å. O1, O6, O7 and O9 have 1 Te at 1.86 to 1.90 Å and 1 Fe at 1.91 to 2.02 Å (Te–O–Fe 124 to 135°). O2 has 1 Te at 1.96 Å and 3 Fe (1 at 2.03, 1 at 2.10 and 1 at 2.40 Å). O3 and O5 have 1 Te at 1.91 to 1.93 Å and 2 Fe at 1.98 to 2.08 Å. O4 has 2 Te at 1.88 and 2.43 Å and 1 Fe at 1.94 Å. O8 has 2 Te at 1.95 and 1.96 Å (127° apart). O10 has 1 Te at 1.86 Å. The shortest Fe–Fe distance is 3.16 Å.", "Formation energy: −1.216 eV per atom, from Fe's fitted energy, trigonal Te (space group P3_121), solid Br₂ (space group Cmce) and O₂'s fitted energy.", "Magnetism: antiferromagnetic, with no net moment. Spins are opposed in all of the Fe1–Fe2 pairs at 3.16 Å and in all at 3.33 Å. The moments within atomic spheres, whose radii are about 0.4 of each atom's shortest bond and so grow with it, are Fe1 ±3.94, Fe2 ±3.91, O1 ±0.11, O2 ±0.03, O4 ±0.09, O6 ±0.13, O7 ±0.08, O9 ±0.10 μB.", "This is the lowest state found from 56 collinear starts. On the structure relaxed from parallel spins, rougher runs with fewer k-points give the states these energies in meV per Fe, by the share of pairs that are opposed: this order (all of Fe1–Fe2 at 3.14 Å, all at 3.32 Å, half at 4.73 Å and none of Fe2–Fe2 at 10.06 Å), −15.2; none of Fe1–Fe2 at 3.14 Å, all at 3.32 Å, half at 4.73 Å and all of Fe2–Fe2 at 10.06 Å, −14.5; all of Fe1–Fe2 at 3.14 Å, all at 3.32 Å, all at 4.73 Å and all of Fe2–Fe2 at 10.06 Å, −13.4; parallel, 0. With each relaxed and with the full k-points, this state lies 16.4 meV per Fe below parallel spins. The list leaves out further states, from −13.2 up.", "Occupations of the d shells' natural orbitals, out of 1 for each spin, with U = 2.5 eV on Fe: Fe1, majority 1.00 × 2, 0.99 × 3 and minority 0.25, 0.24, 0.10 × 2, 0.08; Fe2, majority 1.00 × 2, 0.99 × 3 and minority 0.25, 0.22, 0.12, 0.09, 0.08.", "Band gap (r²SCAN+U+rVV10): 2.14 eV, direct. That is in the zone of the magnetic cell, which is twice as large as the crystal's primitive cell and folds its bands.", "Spin–orbit coupling: no result, so neither the bands nor the formation energy is corrected for it. The run didn't finish."], "on_the_method": {"caveats": ["Spin–orbit coupling: no result, so neither the bands nor the formation energy is corrected for it."]}}, "run_times": {"this_calculation": ["The learned potential PET-OMat, first guess at the structure, which DFT may not use (72 atoms): 17 s on 4 vCPUs (AMD EPYC).", "r²SCAN+U+rVV10 single point, 60 runs: from 17 s (72 atoms, 9 k-points, spin-polarised, light settings) to 4.4 min (144 atoms, 4 k-points, spin-polarised, light settings) on 16 vCPUs, summing to 58 min.", "r²SCAN+U+rVV10 relaxation, 7 runs (spin-polarised): from 1.8 min (72 atoms, 36 k-points, 2 steps) to 18 min (144 atoms, 6 k-points, 9 steps) on 16 vCPUs, summing to 46 min.", "r²SCAN+U+rVV10 single point with band energies, 3 runs (144 atoms, 24 k-points, spin-polarised): from 5.8 min (bands at 8 k-points) to 23 min (bands at 22 k-points) on 16 vCPUs, summing to 41 min.", "r²SCAN+U+rVV10+SOC single point with band energies, out of memory (144 atoms, 4 k-points, bands at 9 k-points): 34 min on 32 vCPUs (AMD EPYC).", "Together these used 57 vCPU-hours."]}}